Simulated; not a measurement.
{"formula": "ScMn5Al7", "space_group": "Imm2", "property": "altermagnetism and spin splitting", "method": {"name": "r²SCAN", "program": "dft", "known_error": "Its classing of a given order agreed with a second analysis for all 137 antiferromagnets in our tests, so it is as sure as the calculated order and structure."}, "notes": ["The remaining notes are on the crystal's structure and ground state.", "r²SCAN can give a metal moments that are too large, or that the real one lacks, and can choose the wrong order.", "r²SCAN's large moments on Mn made several metals' volumes over 5% too large in our tests."], "caution": "The crystal's structure or ground state is in some doubt; see the notes after the results.", "values": {"is_altermagnet": false, "largest_spin_moment_within_a_sphere_μB": 3.35}, "structure": {"cell": {"a": 5.121, "b": 8.752, "c": 8.766}, "sites": [["Sc", "2a", 0, 0, 0], ["Mn", "2b", 0, 0.5, 0.2622], ["Mn", "8e", 0.2448, 0.2487, 0.7462], ["Al", "2a", 0, 0, 0.333], ["Al", "2a", 0, 0, 0.6502], ["Al", "2b", 0, 0.5, 0.7201], ["Al", "4d", 0, 0.2893, 0.4907], ["Al", "4d", 0, 0.3404, 0.0004]], "relaxed_in": "r²SCAN", "starting_structure": "a calculated one from the Alexandria database"}, "ground_state": {"method": "r²SCAN", "program": "dft", "energy_above_hull_meV_per_atom": 74, "magnetic_order": "antiferromagnetic"}, "notes_on_the_results": {"notes": ["In the calculated order, spins are opposed in all of the Mn2–Mn2 pairs at 2.51 Å and in all of the Mn1–Mn2 pairs at 2.54 Å. An element's sites are numbered as they come in the structure. The real crystal's pattern can be another.", "It isn't an altermagnet, since a translation takes one spin's atoms to the other's, which makes the two spins' bands the same at every k-point. None of the orders that were searched is one.", "The remaining notes are on the crystal's structure and ground state.", "In its magnetic order, a distortion strains the crystal by up to 0.5% and shifts atoms by up to 0.06 Å, which is averaged out in the structure that is given."]}}